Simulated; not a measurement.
{"formula": "C12H16Cs2N12O16Zn", "space_group": "C2/m", "property": "orbital make-up of the electronic states", "method": {"name": "r²SCAN+rVV10, with Löwdin's projections of the states", "program": "our DFT code", "known_error": "In our tests on 61 crystals, our DFT code and VASP agreed within 0.05 eV on a centre and 1 point on a share nine times in ten, but another choice of orbitals often changes a share by 10 to 60% of itself, and typically moves a centre by 0.1 eV, or by 0.3 for an early metal's d and 0.7 for a metal's p."}, "notes": ["Our DFT code projects the states on free atoms' orbitals, made orthogonal by Löwdin's method, and our own script averages over energy, so counts and shares are approximate.", "A shell's centre is the mean energy of the middle 80% of its filled states, over all its element's atoms, and its marks are the means around their 10% and 90% points. Its count includes its share of the bonds, so a formally empty shell has one too.", "In our tests against measurement (in arXiv:1505.05245 and arXiv:2007.11150), r²SCAN put the d states of Zn and Cd 1.6 to 3.2 eV too high.", "Energies are from the valence-band top, and states are counted down to −12 eV, or −17 for Cs 5p and Zn 3d. A shell may have gaps between its marks, so its centre is a mean and needn't be a level. Weight in a distant band can pull a mark far out, and the centre too.", "The shares of the highest filled and the lowest empty state are means over any states that are degenerate with them. Those within 0.3 eV can differ, since a flatter band nearby can outweigh that state.", "The rest of the states lies in shells that aren't named, such as most elements' outer s, or in no orbital, as between the atoms. Most metals' empty p shells aren't projected on, so their neighbours' counts and shares take in part of that weight.", "The empty d shell of Cs isn't projected on, so the other atoms' shares take in part of that weight.", "These states are calculated without spin–orbit coupling, which would split Cs 5p.", "The remaining notes are on the crystal's structure and ground state.", "The gap in r²SCAN+rVV10 is typically 20 to 30% too narrow, by our tests."], "caution": "Some of these results are doubtful; see the notes after them.", "values": {"filled_shells": {"Cs 5p": {"electrons_per_atom": 6.0, "centre_eV": -5.12, "lower_mark_eV": -5.9, "upper_mark_eV": -3.9}, "Zn 3d": {"electrons_per_atom": 10.0, "centre_eV": -3.51, "lower_mark_eV": -4.6, "upper_mark_eV": -1.4}, "C 2p": {"electrons_per_atom": 1.8, "centre_eV": -6.34, "lower_mark_eV": -10.4, "upper_mark_eV": -3.8}, "O 2p": {"electrons_per_atom": 4.8, "centre_eV": -2.82, "lower_mark_eV": -6.7, "upper_mark_eV": -0.4}, "N 2p": {"electrons_per_atom": 4.0, "centre_eV": -4.87, "lower_mark_eV": -10.5, "upper_mark_eV": -0.5}, "H 1s": {"electrons_per_atom": 0.4, "centre_eV": -7.21, "lower_mark_eV": -9.5, "upper_mark_eV": -4.2}}, "shares_within_0.3_eV_of_the_valence_band_top_percent": {"O 2p": 65, "N 2p": 28, "Zn 3d": 4, "C 2p": 1, "the rest": 3}, "shares_within_0.3_eV_of_the_conduction_band_bottom_percent": {"C 2p": 55, "O 2p": 24, "N 2p": 13, "H 1s": 1, "the rest": 8}, "shares_of_the_highest_filled_state_percent": {"O 2p": 82, "N 2p": 15, "the rest": 3}, "shares_of_the_lowest_empty_state_percent": {"C 2p": 51, "O 2p": 24, "N 2p": 11, "H 1s": 1, "the rest": 13}}, "structure": {"cell": {"a": 11.307, "b": 16.412, "c": 6.831, "beta": 104.55}, "sites": [["Cs", "4i", 0.3326, 0, 0.6688], ["Zn", "2a", 0, 0, 0], ["C", "4g", 0, 0.3073, 0], ["C", "4h", 0, 0.318, 0.5], ["C", "8j", 0.0998, 0.1882, 0.6025], ["C", "8j", 0.1011, 0.1774, 0.0959], ["O", "4g", 0, 0.3817, 0], ["O", "4h", 0, 0.3925, 0.5], ["O", "4i", 0.0601, 0, 0.3169], ["O", "4i", 0.1858, 0, -0.0003], ["O", "8j", 0.1934, 0.1537, 0.7016], ["O", "8j", 0.1974, 0.1431, 0.1877], ["N", "4g", 0, 0.1355, 0], ["N", "4h", 0, 0.1466, 0.5], ["N", "8j", 0.0982, 0.2726, 0.5988], ["N", "8j", 0.0992, 0.2615, 0.0948], ["H", "8j", 0.0334, 0.0488, 0.3778], ["H", "8j", 0.1747, 0.3038, 0.6781], ["H", "8j", 0.1781, 0.2923, 0.1678], ["H", "8j", 0.2111, 0.0484, 0.0847]], "relaxed_in": "r²SCAN+rVV10", "starting_structure": "a measured one from the Crystallography Open Database"}, "ground_state": {"method": "r²SCAN+rVV10", "program": "our DFT code", "energy_above_hull_meV_per_atom": 4, "magnetic_order": "none"}, "notes_on_the_results": {"notes": ["What a shell has below the lowest energy that is counted, as in the 2s bands of N, O and F, is left out, so its count can be short. That limit may run through a band here, so the marks and centres of C 2p and N 2p may depend on it.", "The highest energy at which Cs 5p holds most of the states is −5.23 eV, with no empty range between that and the next filled states."]}, "run_times": {"this_property": ["Our DFT code, r²SCAN+rVV10 single point with density of states (59 atoms, 36 k-points, 324-point k-mesh for the density of states): 1.8 min on 16 vCPUs (AMD EPYC)."]}}